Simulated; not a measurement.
{"reaction": "[Pd(CH₃N₅)(OH)(H₂O)₂]⁺ ⇌ [Pd(CH₂N₅)(OH)(H₂O)₂] + H⁺", "what": "Loss of a proton from Pd(II) with 1 × 5-aminotetrazolate, at a net charge of +1", "ligand": {"name": "5-aminotetrazolate", "as_a_neutral_molecule": "CH₃N₅", "SMILES_without_its_movable_protons,_and_with_its_donors_numbered": "Nc1[n-:1][n:2][n:3][n:4]1"}, "about": "An equilibrium in water at 25 °C and infinite dilution, of the sort that decides what wet etches, cleans and polishes dissolve and keep in solution. A complex here has one central atom, and is given in its lowest form found, with whatever number of bound waters that has. Ions and ligands are crossed to fill series, so many of these species would really precipitate, polymerise or react further, or form too slowly to be seen, and none of that is considered.", "series": ["Loss of a proton from M(II) with 1 × 5-aminotetrazolate, at a net charge of +1", "Loss of a proton from Pd(II) with 1 × L, at a net charge of +1", "Loss of a proton from Pd(II) with n × 5-aminotetrazolate, at a net charge of +2 − n", "Loss of a proton from Pd(II) with 1 × 5-aminotetrazolate, at a net charge of q"], "method": {"solvent": "There are two models of the water, both inside a continuum. The fuller one gives each solute 12 explicit outer waters, beyond any that are bound to its centre. The other has no outer waters. The continuum has no hydrogen bonds, and hydrates small or highly charged ions too weakly, so without outer waters a reaction that neutralises charge is often too favourable by many powers of ten.", "structures": "The learned potential OrbMol-v2, with a cheap continuum and corrections from DFT, searched the number of bound waters, the donors, the protons' places, the shape and the conformation. The lowest forms were then relaxed in B3LYP-D4 by PySCF, in C-PCM water with SMD's radii, with def2-SVP on H to F, def2-TZVP on heavier atoms (less the main groups' f functions), and diffuse functions on N, chalcogens and halogens. They were ranked by their free energy in ωB97M-V, the main method, less 8 kJ/mol for each bound water, which is our estimate of its gain from outer waters. The lowest was given outer waters, as were any close second and any likely form with one or two more bound waters, which may last only among outer ones. The lowest of those was then taken, by that method and the potential's vibrations, or by DFT's own where those were in doubt. It's used in every method. The model with no outer waters uses the form from which that cluster was begun, which needn't be its own lowest. Except under its clusters, a species is described below as it is with no outer waters.", "outer_waters": "The learned potential searched about 250 arrangements of the outer waters on that form, and B3LYP-D4 relaxed the whole of the likeliest cluster in which the solute keeps its protons and ligands. Its vibrations are from one-sided differences of DFT's forces, less the potential's estimate of their anharmonic error. A solute X has the chemical potential of X(H₂O)₁₂, less that of (H₂O)₁₂ at a twelfth of the liquid's concentration. One minimum so stands for the liquid's many arrangements. Bound waters may come off as it relaxes, which leaves more than 12 outer ones, and those further ones are subtracted at water's own chemical potential. The solute's conformation isn't searched again among the waters, so it may keep an inner hydrogen bond that they would really open. A free ligand, or an ion with only water's ligands, usually has the mean of two or three independent searches. Any CCSD(T) value with outer waters is ωB97M-V's, plus what CCSD(T) changes in the reaction without them, in which each proton is for this counted as H₃O⁺ less H₂O. There is none if a species has another form among the waters.", "free_energies": "All methods share the terms for nuclear motion: a rigid rotor with B3LYP-D4's unscaled harmonic vibrations, from differences of its forces, with Grimme's free-rotor entropy for modes under about 100 cm⁻¹. Small imaginary wavenumbers, which waters' nearly free turns often give, count as real. The terms include the spin's multiplicity and the symmetry number, which for a complex and its clusters is that of its donors on the nearest ideal polyhedron, halved if it's chiral and its ligand isn't. A linear complex has the whole molecule's, if that is larger. Other forms, conformers and orbital degeneracy aren't counted. Solutes are at 1 mol/L, and water is the pure liquid.", "energies": "Final energies are single points by PySCF, in the def2-TZVPD basis with density fitting, in SMD's continuum of water at 25 °C, with SMD18's radii for Br and I and at least 2 Å for each metal. Elements past Kr have def2's scalar-relativistic core potentials, and there is no other relativity, no spin–orbit coupling and no counterpoise correction. The second continuum is C-PCM, with 1.2 times the van der Waals radii (1.32 Å for H, and at least 2.4 Å for metals) and no surface tensions. The values in a vacuum are on the same structures. There most ions with two or more negative charges don't bind their last electrons, which only the basis holds in. CCSD(T) is a composite estimate of its basis limit in a vacuum, with ωB97M-V's solvation energy added: Hartree–Fock in quadruple zeta, MP2's correlation extrapolated from triple and quadruple zeta (both by PySCF), and Psi4's DLPNO-CCSD(T) less its local MP2 in triple zeta, with its normal cut-offs, but for a tight one on pairs and looser ones on triples. The bases are jun-cc-pV(n+d)Z for H, B to F and Al to Cl, cc-pwCVnZ for the d block, and aug-cc-pwCVnZ less its highest diffuse shell for the heavier p block, with core potentials from Cu on. The d block's outer cores and the heavier p block's d shells are correlated, and other cores are frozen. On 14 small reactions of ours, the local approximation was 0.014 eV (0.6% of their mean size) from canonical CCSD(T) on average, and at most 0.04 eV (3%), and bound every complex a little too weakly.", "water": "With outer waters, a water molecule's chemical potential is the step from (H₂O)₁₂ to (H₂O)₁₃, by the means of about 16 searches of each. Without them, it's that of one molecule in the continuum, at 55.34 mol/L.", "protons": "With outer waters, the proton's chemical potential is calculated, as the step from (H₂O)₁₂ to H⁺(H₂O)₁₂. Without them it isn't calculated: its hydration free energy is −1112.5 kJ/mol, which Tissandier and colleagues derived from measurements (as given by Kelly, Cramer and Truhlar, J. Phys. Chem. B 111, 408).", "properties": "Charges, spins and Wiberg's bond orders are of ωB97M-V's orbitals in SMD, in intrinsic atomic orbitals that are built on the free atoms' Hartree–Fock orbitals. The frontier levels are that calculation's too, where the lowest empty one is often a diffuse state, and the dipole is about the centre of mass.", "tests": "Of 464 species that were searched again with twice the starts, 13 came out over 14 kJ/mol lower with outer waters, which is 2.5 powers of ten in a constant, and 13 as much higher. The largest fall was 25 kJ/mol. Of 925 searches of outer waters on ions that had several, 1 ended over 25 kJ/mol above their middle one, or the lower of two. Such a stray is left out, but wouldn't be noticed in a complex with a ligand, which nearly always has only one. In 189 reactions with no outer waters, ωB97M-V/def2-QZVPPD was 2.9 kJ/mol from the main method on average (4.2% of their free energies' mean size). In 189 reactions with no outer waters, ωB97M-V by Psi4 was 0.9 kJ/mol from the main method on average (1.3% of their free energies' mean size).", "runs": "The runs below include those on rival forms, whose warnings needn't apply to the forms that are used."}, "results": [{"model": "with 12 outer waters", "equation": "[Pd(CH₃N₅)(OH)(H₂O)₂]⁺ ⇌ [Pd(CH₂N₅)(OH)(H₂O)₂] + H⁺", "known_error": "Against 183 pKa values of complexes and oxoacids that were measured, or follow from measured constants, ωB97M-V's values with 12 outer waters were 1.6 powers of ten off on average (26% of their mean size), with a mean error of −0.3. The other methods' average misses were: PBE0-D3(BJ) 2.2, r²SCAN-D4 2.6, CCSD(T) 2.1 (on 81). Between like-charged cases that differ only in the ion or the ligand, the 1548 changes were off by 55% of their measured mean size, and 90% of the 1221 of a power of ten or more had the right sign. Within one oxidation state, the 563 changes were off by 80% of their measured mean size, and 85% of the 362 of a power of ten or more had the right sign. The check of ωB97M-V, whose marks were 2 powers of ten, 50% and 85%, was missed. For the 50 with this case's charges, the mean error was −0.1, with a standard deviation of 2.5. For the 4 with this ion, the mean error was +1.4. Too few have this ligand to give an error for those.", "scatter": "Independent searches of one solute's outer waters scatter by about 6 kJ/mol, which here is a standard deviation of about 1.4 in the value.", "pKa": {"ωB97M-V": 5.0, "PBE0-D3(BJ)": 4.0, "r²SCAN-D4": 4.2, "CCSD(T)": 4.3}, "agreement": "The 4 methods agree in sign, and span 1.0, or 20% of ωB97M-V's value. They share the structures and the model of the water, whose errors aren't in that spread."}, {"model": "with no outer waters", "equation": "[Pd(CH₃N₅)(OH)(H₂O)₂]⁺ ⇌ [Pd(CH₂N₅)(OH)(H₂O)₂] + H⁺", "known_error": "Against 184 pKa values of complexes and oxoacids that were measured, or follow from measured constants, ωB97M-V's values with no outer waters were 3.7 powers of ten off on average (61% of their mean size), with a mean error of −1.6. The other methods' average misses were: PBE0-D3(BJ) 3.7, r²SCAN-D4 3.6, LC-ωPBE-D3(BJ) 3.8, CCSD(T) 4.3 (on 98). Between like-charged cases that differ only in the ion or the ligand, the 1583 changes were off by 91% of their measured mean size, and 87% of the 1256 of a power of ten or more had the right sign. Within one oxidation state, the 564 changes were off by 118% of their measured mean size, and 85% of the 363 of a power of ten or more had the right sign. The check of ωB97M-V, whose marks were 2 powers of ten, 50% and 85%, was missed. For the 50 with this case's charges, the mean error was −2.6, with a standard deviation of 3.1. For the 4 with this ion, the mean error was −1.4. Too few have this ligand to give an error for those.", "pKa": {"ωB97M-V": 1.9, "PBE0-D3(BJ)": 4.8, "r²SCAN-D4": 3.4, "LC-ωPBE-D3(BJ)": 5.7, "CCSD(T)": 2.8}, "agreement": "The 5 methods agree in sign, and span 3.8, or 200% of ωB97M-V's value. They share the structures and the model of the water, whose errors aren't in that spread.", "in_another_continuum": {"ωB97M-V in C-PCM": 1.2}}], "free_energy's_parts_kJ_per_mol": {"ωB97M-V energy in a vacuum": 1028.3, "ωB97M-V SMD solvation": 147.3, "the protons' cited hydration": -1112.5, "B3LYP-D4 nuclear motion, with spin and symmetry": -52.3, "total with no outer waters": 10.8, "ωB97M-V change to the model with outer waters": 17.9, "total with 12 outer waters": 28.7}, "species": [{"species": "[Pd(CH₃N₅)(OH)(H₂O)₂]⁺", "spin": "singlet", "spins_tried": ["singlet"], "coordination_number": 4, "shape": "square planar", "opposite_each_other": ["H₂O and OH", "H₂O and ring N (like atom 1) of CH₃N₅"], "bonds_to_the_centre": [{"donor": "ring N (like atom 1) of CH₃N₅", "B3LYP-D4_lengths_Å": [2.003], "ωB97M-V_bond_orders": [0.43]}, {"donor": "OH", "B3LYP-D4_lengths_Å": [1.976], "ωB97M-V_bond_orders": [0.53]}, {"donor": "H₂O", "B3LYP-D4_lengths_Å": [2.084, 2.102], "ωB97M-V_bond_orders": [0.25, 0.24]}], "ωB97M-V_charges_e": {"Pd": 0.97, "CH₃N₅": 0.25, "H₂O, on average": 0.16, "OH": -0.54}, "the_ligands'_movable_protons_are_on": {"ring N (like atom 1)": 1}, "most_positive_proton": {"on": "O", "ωB97M-V_charge_e": 0.447, "B3LYP-D4_bond_length_Å": 0.974}, "ωB97M-V_levels_eV": {"highest filled": -9.538, "lowest empty": -0.045}, "ωB97M-V_dipole_D": 2.52, "ωB97M-V_SMD_solvation_energy_kJ_per_mol": -294.4, "CCSD_T1_diagnostic": 0.018, "B3LYP-D4_zero_point_energy_kJ_per_mol": 342.1, "symmetry_number": 1, "searched": {"relaxations by the learned potential": 660, "constitutions ranked by DFT": 58, "forms that DFT began to relax": 9}, "B3LYP-D4_harmonic_wavenumbers_cm⁻¹": "44 84 143 147 160 173 197 210 227 261 269 291 303 325 394 410 464 530 570 610 641 671 724 743 758 774 786 929 1044 1072 1090 1154 1202 1355 1464 1496 1526 1583 1593 1712 3210 3576 3620 3637 3712 3762 3763 3783", "B3LYP-D4_atoms_Å": "Pd 0.000 0.000 0.000; N -2.683 0.626 -2.143; C -2.831 0.832 -0.845; N -1.894 0.641 0.107; N -2.441 0.971 1.299; N -3.645 1.351 1.145; N -3.919 1.275 -0.177; H -1.761 0.253 -2.431; H -3.455 0.771 -2.787; O 0.177 0.347 2.065; O -0.149 -0.343 -1.940; O 1.962 -0.701 -0.038; H 0.590 0.129 -2.358; H 2.203 -1.056 -0.912; H -0.704 0.586 2.420; H -4.836 1.532 -0.544; H 0.464 -0.441 2.559; H 2.619 -0.007 0.153", "its_clusters_with_outer_waters": [{"hydrogen_bonds_given_to_the_outer_waters": 6, "hydrogen_bonds_taken_from_them": 4, "ωB97M-V_charge_on_them_e": 0.26, "B3LYP-D4_bonds_to_the_centre_Å": {"ring N (like atom 1) of CH₃N₅": [2.009], "OH": [1.992], "H₂O": [2.07, 2.085]}, "ωB97M-V_chemical_potential_less_that_with_no_outer_waters_kJ_per_mol": -11.2}], "the_first_cluster's_B3LYP-D4_atoms_Å": "Pd 0.000 0.000 0.000; N -2.885 0.848 -1.826; C -2.993 0.455 -0.567; N -1.990 0.084 0.262; N -2.538 -0.241 1.451; N -3.803 -0.096 1.401; N -4.122 0.335 0.164; H -1.927 0.864 -2.206; H -3.715 1.197 -2.322; O 0.196 -0.538 2.005; O -0.197 0.374 -1.947; O 2.050 -0.111 -0.266; H 0.577 0.899 -2.225; H 2.242 -1.079 -0.471; H -0.699 -0.702 2.361; H -5.126 0.494 -0.121; H 0.709 -1.429 2.029; H 2.596 0.142 0.535; O 1.530 1.463 3.406; H 0.948 0.807 2.962; H 1.171 2.329 3.158; O 0.263 -2.162 -2.746; H 0.593 -2.161 -3.657; H 0.088 -1.203 -2.527; O 3.927 -1.908 2.964; H 4.704 -2.345 2.586; H 3.916 -1.006 2.565; O -6.703 0.813 -0.555; H -7.228 0.019 -0.741; H -7.094 1.211 0.271; O 4.467 -3.806 -1.794; H 4.803 -4.505 -1.210; H 5.198 -3.170 -1.853; O 3.527 0.573 1.834; H 4.238 1.204 1.647; H 2.896 1.031 2.451; O 1.539 -2.728 1.902; H 1.719 -2.811 0.937; H 2.420 -2.514 2.301; O 2.153 -2.665 -0.828; H 1.502 -2.605 -1.573; H 2.975 -3.077 -1.187; O -7.586 1.775 1.800; H -6.985 1.283 2.415; H -7.378 2.712 1.933; O -5.916 0.226 3.332; H -5.559 0.638 4.134; H -5.134 0.063 2.759; O -5.436 1.799 -2.848; H -5.970 1.567 -2.057; H -5.495 2.764 -2.918; O 2.434 1.621 -2.412; H 2.885 1.181 -3.148; H 2.498 0.989 -1.663"}, {"species": "[Pd(CH₂N₅)(OH)(H₂O)₂]", "spin": "singlet", "spins_tried": ["singlet"], "coordination_number": 4, "shape": "square planar", "opposite_each_other": ["H₂O and OH", "H₂O and ring N (like atom 1) of CH₂N₅"], "bonds_to_the_centre": [{"donor": "ring N (like atom 1) of CH₂N₅", "B3LYP-D4_lengths_Å": [1.992], "ωB97M-V_bond_orders": [0.46]}, {"donor": "OH", "B3LYP-D4_lengths_Å": [1.979], "ωB97M-V_bond_orders": [0.52]}, {"donor": "H₂O", "B3LYP-D4_lengths_Å": [2.1, 2.107], "ωB97M-V_bond_orders": [0.23, 0.24]}], "ωB97M-V_charges_e": {"Pd": 0.94, "CH₂N₅": -0.66, "OH": -0.56, "H₂O, on average": 0.14}, "most_positive_proton": {"on": "O", "ωB97M-V_charge_e": 0.444, "B3LYP-D4_bond_length_Å": 0.974}, "ωB97M-V_levels_eV": {"highest filled": -8.687, "lowest empty": 0.224}, "ωB97M-V_dipole_D": 15.0, "ωB97M-V_SMD_solvation_energy_kJ_per_mol": -147.1, "CCSD_T1_diagnostic": 0.0184, "B3LYP-D4_zero_point_energy_kJ_per_mol": 308.3, "symmetry_number": 1, "searched": {"relaxations by the learned potential": 220, "constitutions ranked by DFT": 19, "forms that DFT began to relax": 9}, "B3LYP-D4_harmonic_wavenumbers_cm⁻¹": "26 80 122 143 164 180 195 201 216 261 279 310 359 381 389 397 466 526 577 648 677 684 713 753 769 876 895 1047 1112 1130 1177 1199 1355 1475 1530 1581 1584 1628 3378 3400 3634 3713 3760 3765 3786", "B3LYP-D4_atoms_Å": "Pd 0.000 0.000 0.000; N 0.998 -0.082 3.389; C 1.868 -0.467 2.420; N 1.609 -0.417 1.097; N 2.740 -0.821 0.471; N 3.624 -1.100 1.369; N 3.126 -0.894 2.603; H 0.029 0.014 3.068; H 1.157 -0.459 4.319; O -1.155 0.273 1.584; O -1.667 0.385 -1.218; O 1.193 -0.420 -1.686; H -1.327 1.228 1.626; H 2.075 -0.632 -1.291; H -1.558 1.176 -1.775; H -2.451 0.560 -0.669; H 1.325 0.356 -2.257", "its_clusters_with_outer_waters": [{"hydrogen_bonds_given_to_the_outer_waters": 3, "hydrogen_bonds_taken_from_them": 6, "ωB97M-V_charge_on_them_e": -0.12, "B3LYP-D4_bonds_to_the_centre_Å": {"ring N (like atom 1) of CH₂N₅": [1.99], "OH": [1.996], "H₂O": [2.08, 2.083]}, "ωB97M-V_chemical_potential_less_that_with_no_outer_waters_kJ_per_mol": -0.4}], "the_first_cluster's_B3LYP-D4_atoms_Å": "Pd 0.000 0.000 0.000; N 0.297 -1.724 2.945; C 1.426 -1.153 2.421; N 1.459 -0.450 1.276; N 2.750 -0.114 1.070; N 3.459 -0.596 2.037; N 2.669 -1.255 2.904; H -0.549 -1.207 2.678; H 0.358 -1.922 3.942; O -1.265 0.259 1.522; O -1.482 0.511 -1.372; O 1.247 -0.407 -1.614; H -1.003 1.064 1.996; H 2.092 -0.787 -1.321; H -1.244 1.377 -1.832; H -2.353 0.622 -0.912; H 1.493 0.462 -2.095; O 0.222 -2.176 -3.575; H 0.608 -1.612 -2.872; H -0.746 -2.134 -3.391; O 2.520 -5.419 3.231; H 2.898 -4.655 3.737; H 3.239 -5.715 2.653; O 0.835 -0.667 -5.767; H 0.039 -0.162 -5.994; H 0.572 -1.220 -4.984; O -3.743 -2.388 -0.591; H -4.666 -2.668 -0.679; H -3.787 -1.474 -0.225; O -2.416 -1.637 -2.942; H -2.904 -2.051 -2.194; H -2.074 -0.813 -2.536; O 3.517 -3.257 4.598; H 3.098 -3.136 5.463; H 3.223 -2.476 4.052; O 3.690 1.957 -0.637; H 3.359 1.232 -0.049; H 3.684 2.752 -0.083; O 2.886 1.013 -5.084; H 2.965 1.679 -5.783; H 2.144 0.419 -5.371; O 1.926 1.823 -2.697; H 2.358 1.620 -3.569; H 2.634 2.014 -2.031; O -3.555 0.235 0.301; H -2.771 0.298 0.931; H -4.230 0.852 0.618; O 0.302 -4.435 1.817; H 1.087 -4.796 2.288; H 0.221 -3.521 2.165; O -0.664 2.665 -2.628; H -0.760 3.485 -2.119; H 0.308 2.484 -2.658"}], "run_times": ["a search by a learned potential (OrbMol-v2, with a cheap continuum), with single points by B3LYP-D4 in C-PCM water in PySCF (21 atoms): 152 s on 16 vCPUs (Intel Xeon).", "relaxation of the likeliest forms by B3LYP-D4 in C-PCM water, in PySCF, 2 runs (17 to 18 atoms): 501 to 527 s each on 8 vCPUs (AMD EPYC, Intel Xeon).", "a search by a learned potential (OrbMol-v2, with a cheap continuum), with single points and forces by B3LYP-D4 in C-PCM water in PySCF, 3 runs (20 to 21 atoms): 344 to 399 s each on 16 vCPUs (AMD EPYC).", "a search by a learned potential (OrbMol-v2, with a cheap continuum), with single points by B3LYP-D4 in C-PCM water in PySCF (3 atoms): 18 s on 8 vCPUs (AMD EPYC).", "relaxation of the likeliest forms by B3LYP-D4 in C-PCM water, in PySCF (3 atoms): 17 s on 4 vCPUs (AMD EPYC).", "vibrations by B3LYP-D4 in C-PCM water, in PySCF (3 atoms): 5 s on 4 vCPUs (AMD EPYC).", "def2-TZVPD single points in PySCF, in four functionals in SMD water, and in ωB97M-V also in C-PCM and a vacuum, 8 runs (3 to 18 atoms): 11 to 725 s each on 4 vCPUs (AMD EPYC, Intel Xeon).", "vibrations by B3LYP-D4 in C-PCM water, in PySCF, 2 runs (17 to 18 atoms): 302 to 328 s each on 16 vCPUs (AMD EPYC).", "a search of outer waters by a learned potential (OrbMol-v2, with a cheap continuum), 2 runs (53 to 54 atoms): 700 to 872 s each on 32 vCPUs (Intel Xeon).", "relaxation with outer waters by B3LYP-D4 in C-PCM water, in PySCF, 2 runs (53 to 54 atoms): 507 to 1,711 s each on 16 vCPUs (AMD EPYC).", "vibrations with outer waters by B3LYP-D4 in C-PCM water, in PySCF, 4 runs (53 to 54 atoms): 2,005 to 3,418 s each on 32 vCPUs (AMD EPYC).", "def2-TZVPD single points in PySCF, in three functionals in SMD water, 2 runs (53 to 54 atoms): 1,015 to 1,235 s each on 32 vCPUs (AMD EPYC, Intel Xeon)."]}